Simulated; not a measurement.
{"formula": "K2LaPmTe4", "space_group": "P2/m", "property": "refractive index and optical absorption", "method": {"name": "r²SCAN+rVV10 by independent particles, moved to HSE06's gap, without excitons, local fields, phonons or spin–orbit coupling", "program": "our DFT code", "known_error": "We have no test with 4f electrons held in the core, and in our tests on 54 other crystals with direct gaps over 1.2 eV, it missed the refractive index measured below the gap by 3% on average."}, "notes": ["If p, d or f levels of Te form a band edge, spin–orbit coupling mixes them, which can brighten a weak or forbidden transition, though not one that parity forbids, and can shrink the spread between polarisations. The 4f electrons of Pm are held in the core, so every transition from or to them is missing, and the real crystal can absorb light below these onsets. r²SCAN+rVV10 misplaces the f levels of La, so the transitions from or to them are unreliable.", "The onsets share the error of HSE06's gap. In our tests on six semiconductors with 4f electrons in the core, HSE06's gap was narrower than the measured one, mostly an edge of absorption, by 0.35 eV on average and by up to 0.6.", "The remaining notes are on the crystal's structure and ground state.", "Pm is calculated as trivalent, with its 4f electrons held in the core, so their moment and levels are left out. Its PAW file is pslibrary's, regenerated with an added f projector that was set by agreement with VASP.", "The gap in r²SCAN+rVV10 is typically 20 to 30% too narrow, by our tests.", "With spin–orbit coupling a gap in r²SCAN+rVV10 is usually too narrow, so it needn't be nearer the real one than the gap without.", "The ground state's values with spin–orbit coupling are our DFT code's without it, plus the changes that VASP finds in r²SCAN, since our DFT code can't add it with our PAW files that hold 4f electrons in the core."], "caution": "Some of these results are doubtful; see the notes after them.", "structure": {"cell": {"a": 8.004, "b": 4.619, "c": 8.522, "beta": 108.22}, "sites": [["K", "1a", 0, 0, 0], ["K", "1e", 0.5, 0.5, 0], ["La", "1f", 0, 0.5, 0.5], ["Pm", "1g", 0.5, 0, 0.5], ["Te", "2m", 0.2452, 0, 0.72], ["Te", "2n", 0.2658, 0.5, 0.2824]], "relaxed_in": "r²SCAN+rVV10", "starting_structure": "a calculated one from the Alexandria database"}, "values": {"refractive_index_at_long_wavelengths": 2.48, "electronic_permittivity": 6.17, "refractive_index_at_589_nm": 2.81, "refractive_index_at_589_nm_by_polarisation": {"perpendicular to the ab plane": 2.6, "along a": 2.91, "along b": 2.91}, "birefringence_at_long_wavelengths": 0.172, "birefringence_at_589_nm": 0.314, "abbe_number": null, "onset_of_direct_absorption_at_1_per_μm_eV": 2.63, "onset_above_band_gap_eV": 0.62, "onset_of_direct_absorption_at_10_per_μm_eV": 2.79, "direct_absorption_at_589_nm_per_μm": 0.025, "efficiency_of_an_ideal_solar_cell_0.5_μm_thick_by_direct_absorption_percent": 8.4}, "ground_state": {"method": "r²SCAN+rVV10", "program": "our DFT code", "energy_above_hull_meV_per_atom": 1, "magnetic_order_without_4f_moments": "none"}, "notes_on_the_results": {"notes": ["Every transition is moved up by 0.33 eV, which makes the least direct gap 2.03 eV, as in HSE06. That is also its band gap, to within 0.02 eV.", "The transition across r²SCAN+rVV10's least direct gap, at Γ, is weak: its Kane energy 2|p|²/m is 0.03 eV, as a mean over polarisations. That is summed over the 2 transitions within about 0.03 eV of the lowest. The first transition at that point whose mean Kane energy is 1 eV or more lies 0.65 eV higher.", "Direct absorption that is under 1 per μm, but can still matter in a thick piece, begins at the least direct gap of 2.03 eV.", "Some polarisation reaches 1 per μm at 2.60 eV, and at 2.75 eV all of them do, a spread of 0.16 eV. The first polarisation lies along b and the last perpendicular to the ab plane, 90° apart.", "Up to 9 eV, the mean ε₂, smoothed by 0.1 eV, has peaks of 10 at 3.1 eV and 8.8 at 5.4 eV.", "Light of 589 nm lies above the direct gap, so the index there is the real part of a complex one, which we haven't tested and which can change fast with the wavelength. The mean index rises by 0.4645 from 656 to 486 nm, for an Abbe number of 3.9, which doesn't count, since the crystal absorbs at or near those wavelengths.", "Sunlight (AM1.5G) offers 14.3 mA/cm² above the band gap of 2.01 eV, of which a film 500 nm thick on a mirror, with no reflection at its front, absorbs 5.4. With only the radiative loss of a perfect absorber with that gap, a film's efficiency would be 8.4%.", "Spin–orbit coupling, which is left out, narrows the least direct gap by an estimated 0.27 eV, and may move the onsets by as much. The absorption at 589 nm could then be much stronger.", "The remaining notes are on the crystal's structure and ground state.", "The ground state's band edges weren't searched for again with spin–orbit coupling, so its gap with that may be too wide."]}, "run_times": {"this_property": ["Our DFT code, HSE06 single point with band energies (8 atoms, 45 k-points, bands at 5 k-points): 2.5 min on 16 vCPUs (Intel Xeon).", "Our DFT code, r²SCAN+rVV10 single point with independent-particle optics (8 atoms, 54 k-points, 120 bands, k·p interpolation between the k-points): 89 s on 4 vCPUs (Intel Xeon).", "Our DFT code, r²SCAN+rVV10 single point with independent-particle optics (8 atoms, 54 k-points, 1 k-point for the optics, 35 empty bands): 41 s on 4 vCPUs (Intel Xeon).", "Together these used 48 vCPU-minutes."]}}